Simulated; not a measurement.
{"what": "The passage of one Sb atom through monolayer 1H-WS₂ with one S vacancy in the upper face.", "series": ["Metals through monolayer 1H-WS₂ with one S vacancy in the upper face (the metal changes)", "Sb through openings in monolayer 1H-WS₂ (the opening changes)", "Sb through sheets with one chalcogen vacancy in the upper face (the sheet changes)"], "method": "Plane-wave PAW DFT in our DFT code, with a smooth cutoff about 330 eV, Gaussian smearing of 0.01 eV, a dipole correction and a search for lower electronic states at each minimum and top. Structures, and every value that names no other method, are from r²SCAN+rVV10 on Γ alone, at its own lattice constant. The values of HSE06+rVV10, rev-vdW-DF2, RPBE are single points at those structures, and not their own minima or saddles. HSE06's rVV10 has our DFT code's own fitted damping. RPBE has no dispersion. Each value under energies includes the change that r²SCAN+rVV10 gave on a Γ-centred 3×3 k-mesh. The periodic cell is neutral, with one guest, and the sheet free-standing, with no substrate, metal film or field. Energies are static, with no zero-point or thermal terms, and with collinear spin and no spin–orbit coupling.", "search": "The learned potential PET-MAD-S 1.6 proposed the structures: it dropped the atom on up to ten spots of each face (or of one, where they're alike) and put it at 16 random places in the sheet, all within 2.4 Å of the defect's middle, and relaxed 9 ways through, of which 3 had their minima relaxed in DFT. The minima and tops given here were then relaxed in r²SCAN+rVV10, with every atom free and the cell fixed, the tops by a climbing elastic band. The atom was also dropped into the widest channel in r²SCAN+rVV10 itself. The path is the lowest over all those hops, which may be joined through copies by symmetry. Hops that looked far lower than the highest weren't climbed. No path was tried on which the atom stays behind in place of one of the sheet's, so a lower route may exist.", "lab_check": "The barriers are unchecked, as we found no measured one for a metal's passage through a known opening. Against related measurements, mostly on supported sheets or bulk crystals, r²SCAN+rVV10 missed two of our marks. Taking a top under the free atom's energy plus 0.3 eV as passable, it gave 4 of 5 reported outcomes (3 of them inferred with DFT's help), but not the only one that was blocked, Au at bilayer silica. For K on graphene it gave a binding 46% (0.46 eV) stronger, and a height just over 7% lower, than those on graphite, against marks of 25% and 7%. It met our marks on 6 bond lengths in graphene's holes (1.2% off on average; 4 are EXAFS fits of N-doped carbon powders) and on adatoms' sites and magnetism (5 of 6 right, but not Co's site).", "known_errors": "The search can miss a lower path or minimum. A second one, with other random starts and twice the effort, moved 5 of 58 random cases' barriers by over 0.1 eV: one down by 0.4 eV (53%), and four up by 8 to 14%. Another learned potential led DFT to a barrier over 0.1 eV lower in 2 of 27 (by 4 to 5%), and to such a deeper minimum in 1 of 28 (by 7% of its binding). Cells about twice as large moved 10 barriers by 0.05 eV on average (1.5% of their mean, but 45% of the smallest), and their binding energies by up to 7%, though the cases that depend most on the k-mesh weren't among them. In 4 cases VASP, on the same structures, differed by up to 0.02 eV in the barrier (at most 8%) and up to 0.13 eV in the binding energy (29% of that one).", "definitions": "A minimum counts if the guest has pulled none of the sheet's atoms from its place and lies within 3.2 Å of the defect's axis, or else only where no other was found. A landing is the lowest such one that an atom dropped from that side relaxed into, which can lie within the sheet, or at which the proposed paths stopped at over 2.1 Å from the middle on that side, if the way from there has the same top. A barrier is the path's top over that landing, so it leaves out the energy to get away again afterwards. The binding energy is the free atom's and the empty sheet's, less that of the deepest minimum that counts, which needn't lie on the path. A height is over the sheet's middle plane, as that lies about the atom. The solid metal is rhombohedral Sb.", "empty_sheet": {"cell": "W27S53", "unstrained_lattice_constant_A": 3.17, "faces_are_alike": false, "widest_straight_channel_radius_to_the_nuclei_A": 1.76, "cell_moment_muB": {"r²SCAN+rVV10": 0.0, "HSE06+rVV10": 0.0, "rev-vdW-DF2": 0.0, "RPBE": 0.0}, "highest_filled_and_lowest_empty_level_from_the_upper_vacuum_eV": {"r²SCAN+rVV10": [-5.93, -4.42], "HSE06+rVV10": [-6.2, -4.24]}, "about": "This is the lowest form that was found from starts near the plain cut. One whose atoms have hopped to other sites could be lower.", "largest_move_as_the_opening_relaxed_A": 0.14}, "free_atom_moment_muB": {"r²SCAN+rVV10": 3.0, "HSE06+rVV10": 3.0, "rev-vdW-DF2": 3.0, "RPBE": 3.0}, "energies": {"barrier_from_above_eV": {"r²SCAN+rVV10": 7.96, "HSE06+rVV10": 7.93, "rev-vdW-DF2": 7.91, "RPBE": 7.88}, "barrier_from_below_eV": {"r²SCAN+rVV10": 5.19, "HSE06+rVV10": 4.78, "rev-vdW-DF2": 5.08, "RPBE": 5.72}, "binding_energy_eV": {"r²SCAN+rVV10": 3.0, "HSE06+rVV10": 3.42, "rev-vdW-DF2": 3.11, "RPBE": 2.07}, "top_over_the_free_atom_eV": {"r²SCAN+rVV10": 4.96, "HSE06+rVV10": 4.5, "rev-vdW-DF2": 4.8, "RPBE": 5.8}, "deepest_minimum_over_the_solid_metal_eV": {"r²SCAN+rVV10": -0.21}, "top_over_the_solid_metal_eV": {"r²SCAN+rVV10": 7.75}, "deepest_minimum_over_an_adatom_on_the_perfect_sheet_eV": {"r²SCAN+rVV10": -2.76, "HSE06+rVV10": -3.14, "rev-vdW-DF2": -2.82, "RPBE": -2.17}, "top_over_an_adatom_on_the_perfect_sheet_eV": {"r²SCAN+rVV10": 5.2, "HSE06+rVV10": 4.78, "rev-vdW-DF2": 5.09, "RPBE": 5.71}}, "agreement": {"barrier_from_above": "The 4 functionals span 0.08 eV (1% of r²SCAN+rVV10's value), and agree on the sign.", "binding_energy": "The 4 functionals span 1.35 eV (45% of r²SCAN+rVV10's value), and agree on the sign.", "top_over_the_free_atom": "The 4 functionals span 1.30 eV (26% of r²SCAN+rVV10's value), and agree on the sign."}, "rates": {"about": "log₁₀ of the passages a second of an atom at the upper landing, by Arrhenius's law with an assumed, and not calculated, attempt frequency of 10¹³ per second. It leaves out getting away on the far side, and the atom's leaving by easier ways.", "at_100_C": {"r²SCAN+rVV10": -94.5, "HSE06+rVV10": -94.1, "rev-vdW-DF2": -93.8, "RPBE": -93.4, "spread_in_decades": 1.1}, "at_400_C": {"r²SCAN+rVV10": -46.6, "HSE06+rVV10": -46.4, "rev-vdW-DF2": -46.2, "RPBE": -46.0, "spread_in_decades": 0.6}}, "landing_from_above": {"height_A": 2.08, "nearest_neighbours_A": {"W": [2.77, 2.79, 2.81]}, "guest_hirshfeld_moment_muB": 0.22, "guest_bader_charge_e": 0.14, "largest_move_of_a_sheet_atom_A": 0.19, "cell_moment_muB": {"r²SCAN+rVV10": 1.0, "HSE06+rVV10": 1.0, "rev-vdW-DF2": 1.0, "RPBE": 1.0}, "highest_filled_and_lowest_empty_level_from_the_upper_vacuum_eV": {"r²SCAN+rVV10": [-5.76, -5.48], "HSE06+rVV10": [-6.0, -5.4]}}, "landing_from_below": {"height_A": -4.72, "nearest_neighbours_A": {"S": [3.63, 3.65, 3.65]}, "guest_hirshfeld_moment_muB": 2.72, "guest_bader_charge_e": 0.07, "largest_move_of_a_sheet_atom_A": 0.0, "cell_moment_muB": {"r²SCAN+rVV10": 3.0, "HSE06+rVV10": 3.0, "rev-vdW-DF2": 3.0, "RPBE": 3.0}, "highest_filled_and_lowest_empty_level_from_the_upper_vacuum_eV": {"r²SCAN+rVV10": [-5.52, -4.43], "HSE06+rVV10": [-5.78, -4.25]}}, "top_of_the_path": {"height_A": -0.86, "nearest_neighbours_A": {"S": [2.29], "W": [2.57, 2.6, 2.66]}, "guest_hirshfeld_moment_muB": 0.03, "guest_bader_charge_e": 0.34, "sheet_bonds_opened": ["S–W from 2.38 to 4.48 Å", "S–W from 2.38 to 3.95 Å"], "sheet_bonds_made": ["S–W from 4.02 to 2.58 Å"], "largest_move_of_a_sheet_atom_A": 1.55, "cell_moment_muB": {"r²SCAN+rVV10": 1.0, "HSE06+rVV10": 1.0, "rev-vdW-DF2": 1.0, "RPBE": 1.0}, "highest_filled_and_lowest_empty_level_from_the_upper_vacuum_eV": {"r²SCAN+rVV10": [-5.54, -5.09], "HSE06+rVV10": [-5.81, -4.97]}, "energy_of_bending_the_sheet_alone_eV": 10.26}, "path": {"about": "From above to below, in r²SCAN+rVV10, without the finer mesh. Energies count from the landing from above, and the images' include the smearing's entropy.", "steps": [{"minimum_eV": 0.0, "height_A": 2.08, "nearest_neighbours_A": {"W": [2.77, 2.79, 2.81]}}, {"hop": "climbed", "top_eV": 7.91, "images_height_A": [2.08, 1.4, 1.0, 0.5, -0.06, -0.86, -1.72, -2.02, -2.06], "images_eV": [0.0, 2.38, 5.43, 5.96, 7.42, 7.91, 6.52, 4.37, 3.88], "images_cell_moment_muB": [1.0, 1.0, 1.0, 1.0, 1.0, 1.0, 1.0, 1.0, 1.0]}, {"minimum_eV": 3.88, "height_A": -2.06, "nearest_neighbours_A": {"S": [2.23], "W": [2.68, 2.7, 2.72]}}, {"hop": "not climbed, as it looked far lower than the highest"}, {"minimum_eV": 2.78, "height_A": -4.72, "nearest_neighbours_A": {"S": [3.63, 3.65, 3.65]}}], "crosses_this_far_from_the_axis_A": 0.7, "higher_paths_tops_eV": [8.75, 8.91]}, "structures": {"about": "Cartesian positions in Å, from r²SCAN+rVV10, of the guest and of 24 of the sheet's atoms about its way.", "cell": [[14.265, 8.236, 0.0], [-14.265, 8.236, 0.0], [0.0, 0.0, 17.0]], "empty": ["W 3.14 -1.81 -0.03", "W 1.51 0.87 -0.09", "S 3.07 0.00 1.52", "S 3.16 0.02 -1.60", "W 4.73 0.92 0.00", "W -1.51 0.87 -0.09", "S 0.00 0.00 -1.70", "W -3.16 3.64 0.00", "S -1.54 2.66 1.52", "S -1.60 2.73 -1.60", "W 0.00 3.63 -0.03", "S 1.54 2.66 1.52", "S 1.60 2.73 -1.60", "W 3.16 3.64 0.00", "W -1.57 -4.56 0.00", "W -3.14 -1.81 -0.03", "S -1.54 -2.66 1.52", "S -1.56 -2.75 -1.60", "W 1.57 -4.56 0.00", "W 0.00 -1.75 -0.09", "S 1.54 -2.66 1.52", "S 1.56 -2.75 -1.60", "S -3.07 0.00 1.52", "S -3.16 0.02 -1.60"], "landing_from_above": ["Sb 0.03 -0.01 2.11", "W 3.17 -1.82 0.02", "W 1.59 0.95 0.03", "S 3.18 0.01 1.58", "S 3.16 0.00 -1.55", "W 4.76 0.92 0.00", "W -1.58 0.90 0.00", "S 0.01 0.00 -1.51", "W -3.17 3.66 0.00", "S -1.57 2.74 1.56", "S -1.58 2.73 -1.56", "W 0.02 3.66 0.00", "S 1.61 2.78 1.58", "S 1.59 2.76 -1.56", "W 3.18 3.67 -0.01", "W -1.59 -4.59 -0.01", "W -3.16 -1.84 0.00", "S -1.61 -2.77 1.57", "S -1.59 -2.76 -1.57", "W 1.58 -4.58 0.00", "W -0.04 -1.84 0.02", "S 1.57 -2.74 1.57", "S 1.58 -2.73 -1.54", "S -3.17 -0.02 1.56", "S -3.17 0.00 -1.57"], "landing_from_below": ["Sb 1.67 -0.96 -4.78", "W 3.14 -1.81 -0.03", "W 1.52 0.87 -0.09", "S 3.07 0.00 1.52", "S 3.16 0.02 -1.60", "W 4.74 0.92 0.01", "W -1.52 0.88 -0.08", "S 0.00 0.00 -1.70", "W -3.16 3.64 0.01", "S -1.54 2.66 1.53", "S -1.60 2.73 -1.60", "W 0.00 3.63 -0.03", "S 1.54 2.66 1.52", "S 1.60 2.73 -1.60", "W 3.16 3.64 0.00", "W -1.57 -4.56 0.00", "W -3.14 -1.81 -0.03", "S -1.53 -2.66 1.52", "S -1.56 -2.75 -1.60", "W 1.57 -4.56 0.01", "W 0.00 -1.75 -0.09", "S 1.54 -2.66 1.52", "S 1.56 -2.75 -1.60", "S -3.07 0.00 1.52", "S -3.16 0.02 -1.60"], "top_of_the_path": ["Sb 0.61 0.14 -1.17", "W 3.22 -1.97 0.01", "W 2.63 1.50 -0.27", "S 3.18 -0.05 1.48", "S 3.54 -0.25 -1.68", "W 5.02 0.67 0.04", "W -1.82 0.97 -0.48", "S -0.83 0.46 -2.93", "W -3.19 3.67 -0.03", "S -1.53 2.60 1.32", "S -1.70 2.98 -1.75", "W -0.06 3.76 -0.15", "S 1.53 2.79 1.41", "S 1.58 3.10 -1.77", "W 3.09 3.99 -0.03", "W -1.63 -4.58 0.05", "W -3.17 -1.86 -0.09", "S -1.65 -2.71 1.59", "S -1.57 -2.82 -1.61", "W 1.60 -4.62 0.09", "W -0.03 -2.05 0.01", "S 1.58 -2.75 1.62", "S 1.63 -2.89 -1.53", "S -3.06 0.01 1.36", "S -3.47 -0.07 -1.75"]}, "run_times": ["relaxation with r²SCAN+rVV10 in our DFT code (3 atoms): 5 s on 8 vCPUs (AMD EPYC).", "starting structures, relaxed by the learned potential PET-MAD-S 1.6 (80 atoms): 53 s on 4 vCPUs (AMD EPYC).", "r²SCAN+rVV10 relaxations in our DFT code, with searches for lower electronic states, 22 runs (80 to 81 atoms): 63 to 393 s each on 16 vCPUs (AMD EPYC).", "a search for resting places and paths, by the learned potential PET-MAD-S 1.6 (81 atoms): 978 s on 8 vCPUs (Intel Xeon).", "r²SCAN+rVV10 climbing elastic band in our DFT code, with a search for lower electronic states at its top, 3 runs (81 atoms): 827 to 914 s each on 16 vCPUs (AMD EPYC).", "single points in our DFT code, with searches for lower electronic states, by r²SCAN+rVV10, rev-vdW-DF2, RPBE, 5 runs (1 to 81 atoms): 32 to 434 s each on 16 vCPUs (AMD EPYC).", "HSE06+rVV10 single point in our DFT code, started from r²SCAN+rVV10's, with searches for lower electronic states, 5 runs (1 to 81 atoms): 19 to 33 s each on one H200.", "single points in our DFT code, with searches for lower electronic states, by r²SCAN+rVV10 (80 atoms): 268 s on 16 vCPUs (AMD EPYC).", "r²SCAN+rVV10 relaxation of the solid metal in our DFT code (2 atoms): 20 s on 8 vCPUs (AMD EPYC)."]}